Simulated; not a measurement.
{"reaction": "MoCl5(C2H4) → MoCl5 + C2H4", "what": "Loss of C2H4 from pentachloro(ethylene)molybdenum as a neutral molecule, in the gas", "ligands": {"C2H4": "ethylene"}, "about": "Each species is calculated as one uncharged molecule in vacuum, in its lowest form found, whatever its form in a real solid, liquid or vapour. Molecules are chosen to fill series, and some have never been made.", "series": ["Loss of C2H4 from MCl5(C2H4) as a neutral molecule, in the gas", "Loss of L from MoCl5L as a neutral molecule, in the gas"], "method": {"program": "The DFT code, in Gaussian basis sets, with all electrons and scalar relativity (X2C).", "structures": "Shapes, conformers and spins were searched with the learned potential OrbMol-v2. The lowest few of each spin were then relaxed in PBE0-D3(BJ), which also gave the harmonic vibrations. That used x2c-TZVPPall on C and H, and the energies' basis on other atoms.", "energies": "Single points on those structures, each with a search for lower electronic states, in x2c-TZVPPall (quadruple zeta from K on) with added diffuse functions, and with no counterpoise correction. Open shells are unrestricted, and so is a singlet where that lowers it. Each species has the spin that is lowest in ωB97M-V, which is the main method. ωB97M(2) is a double hybrid. Its second-order term can fail badly for a partly filled d shell, above all in the first row.", "CCSD(T)": "On restricted Hartree–Fock orbitals, in x2c-TZVPPall, plus MP2's change on going to x2c-QZVPPall with added diffuse functions. Hf to Hg instead have cc-pwCVTZ-PP and cc-pwCVQZ-PP, with core potentials. The valence is correlated, with any shells just under it, and the rest is frozen. It isn't extrapolated to a complete basis.", "thermal_terms": "An ideal gas at 1 bar, of rigid rotors with PBE0-D3(BJ)'s unscaled harmonic vibrations. The entropy of modes under about 100 cm⁻¹ is damped by Grimme's formula. Only one conformer counts, so entropies and free energies of floppy molecules are rough. All the methods share these terms, and the spin–orbit shift.", "charges_and_bond_orders": "Intrinsic charges and spin populations come from the DFT code's own form of intrinsic atomic orbitals, and bond orders are Wiberg–Mayer indices in similar orbitals.", "spin_orbit_coupling": "Its shift is that of self-consistent two-component PBE0, in a triple-zeta basis with spin–orbit core potentials on heavy atoms. A light degenerate radical has its first-order lowering instead, and a free F, Cl or Br atom has its hydride's shift plus that lowering (an atom's from the DFT code's built-in PBE atom)."}, "check_against_measurements": "On 25 measured binding enthalpies of neutral ligands (mostly CO on transition metals, and amines and ethers on group 13), ωB97M-V is off by a mean of 13 kJ/mol (12%), and misses the marks that were set beforehand. Its changes between like molecules are 52% off, and 23 of the 27 clear ones have the right sign. The other methods' mean errors are PBE0-D3(BJ) 14% (a miss), r²SCAN-D4 17% (a miss), ωB97M(2) 27% (a miss), CCSD(T) 9.9% on 18. CCSD(T)'s leaves out 2 cases with a free Cu atom or opposed spins, withheld by a rule made after this check showed that such values can be far off.", "check_of_the_search": "Of 139 random reactions that were searched again, with 2.5 times the effort and other random starts, 0 of 263 species and 2 of 32 saddles came out over 4 kJ/mol lower. The largest fall in a barrier was 41 kJ/mol (13%). The reaction enthalpies moved by a mean of 0.1 kJ/mol (0.04%). That leaves out 1 whose repeat hadn't ended.", "products_less_reactants": {"enthalpy_at_298_K_kJ_per_mol": {"ωB97M-V": 22.1, "PBE0-D3(BJ)": 24.9, "r²SCAN-D4": 23.9, "ωB97M(2)": 27.6, "CCSD(T)": 22.8}, "agreement": "The 5 values agree on its sign. They span 6 kJ/mol, or 25% of ωB97M-V's.", "its_parts_kJ_per_mol": {"ωB97M-V electronic energy": 29.7, "spin–orbit shift": -1.0, "PBE0-D3(BJ) zero-point energy": -8.4, "heating to 298 K": 1.8}, "PBE0-D3(BJ)_entropy_at_298_K_J_per_mol_K": 153, "ωB97M-V_Gibbs_energy_at_1_bar_kJ_per_mol": {"298 K": -24, "500 K": -54, "700 K": -83}, "D3(BJ)_dispersion's_part_of_PBE0's_value_kJ_per_mol": 21.9}, "the_broken_bond_in_PBE0-D3(BJ)": {"ligand": "C2H4", "binds": "by 2 of its 2 possible donor atoms", "distances_Å": {"Mo–C": [2.765, 2.765]}, "sum_of_those_bonds'_orders": 0.29, "ligand's_intrinsic_charge_e": 0.12, "ligand's_Bader_charge_e": 0.12, "electronic_energy_to_part_the_unrelaxed_fragments_kJ_per_mol": 71, "their_relaxation_afterwards_kJ_per_mol": {"the rest": -37, "the ligand": -1}}, "ceilings_on_the_rate": {"method": "A rough ceiling, as no path was searched: the equilibrium constant, times the rate at which the two products would rejoin if every collision of hard spheres 5 Å across did so, and at most kT/h. A barrier to rejoining, a change of spin or the need to line up makes the real rate lower, perhaps by powers of ten. It's the forward rate alone, in the high-pressure limit, so a small molecule at a reactor's pressure can be far slower, and a surface far faster. The rates aren't checked against measurements, and an error of 10 kJ/mol changes one 8-fold at 300 °C. The methods share their entropies, whose error can be tenfold too, and isn't in the spread.", "200 °C": "In every method it's at the cap that kT/h sets, 10^13.0 per s, so the energies don't limit it.", "300 °C": "In every method it's at the cap that kT/h sets, 10^13.1 per s, so the energies don't limit it.", "400 °C": "In every method it's at the cap that kT/h sets, 10^13.1 per s, so the energies don't limit it."}, "species": [{"species": "MoCl5(C2H4)", "name": "pentachloro(ethylene)molybdenum", "formula": "C2H4Cl5Mo", "spin": "doublet", "⟨S²⟩_in_ωB97M-V": 0.757, "starts_relaxed": {"by the learned potential": 40, "by DFT, until clearly higher": 4}, "in_PBE0-D3(BJ)": {"bonds_to_the_centre": [{"ligand": "Cl", "count": 2, "distances_Å": {"Mo–Cl": 2.312}, "bond_order": 0.84, "relaxed_force_constant_N_per_m": 190, "ligand's_intrinsic_charge_e": -0.33}, {"ligand": "Cl", "count": 1, "distances_Å": {"Mo–Cl": 2.231}, "bond_order": 1.05, "relaxed_force_constant_N_per_m": 256, "ligand's_intrinsic_charge_e": -0.19}, {"ligand": "Cl", "count": 2, "distances_Å": {"Mo–Cl": 2.264}, "bond_order": 0.95, "relaxed_force_constant_N_per_m": 211, "ligand's_intrinsic_charge_e": -0.24}, {"ligand": "C2H4", "count": 1, "binds": "by 2 of its 2 possible donor atoms", "distances_Å": {"Mo–C": [2.765, 2.765]}, "sum_of_those_bonds'_orders": 0.29, "ligand's_intrinsic_charge_e": 0.12}], "angles_degrees": {"C2H4–Mo–Cl": [78, 90, 180], "Cl–Mo–Cl": [90, 102, 157, 180]}, "centre's_charge_e": {"intrinsic": 1.22, "Bader": 2.11}, "centre's_intrinsic_spin_population": 0.88, "dipole_moment_D": 3.03, "highest_filled_level_eV": -7.59, "orbital_gap_eV": 2.55, "zero_point_energy_kJ_per_mol": 160.3, "entropy_at_298_K_J_per_mol_K": 467, "strongest_harmonic_infrared_bands_[cm⁻¹,km/mol]": [[378, 186], [388, 168], [416, 95], [439, 26], [1042, 120]], "atoms_Å": "Mo 0.000 0.000 0.000; Cl 2.062 0.772 -0.704; Cl -0.790 0.218 -2.075; Cl -2.061 -0.771 0.709; Cl -0.458 2.035 0.880; Cl 0.784 -2.123 -0.030; C 1.551 -0.039 2.289; C 0.355 -0.484 2.699; H 1.810 1.011 2.334; H 2.324 -0.718 1.956; H -0.397 0.189 3.090; H 0.118 -1.540 2.711"}}, {"species": "MoCl5", "name": "molybdenum pentachloride", "formula": "Cl5Mo", "spin": "doublet", "⟨S²⟩_in_ωB97M-V": 0.757, "starts_relaxed": {"by the learned potential": 16, "by DFT, until clearly higher": 6}, "in_PBE0-D3(BJ)": {"bonds_to_the_centre": [{"ligand": "Cl", "count": 2, "distances_Å": {"Mo–Cl": 2.229}, "bond_order": 1.02, "relaxed_force_constant_N_per_m": 234, "ligand's_intrinsic_charge_e": -0.21}, {"ligand": "Cl", "count": 2, "distances_Å": {"Mo–Cl": 2.291}, "bond_order": 0.89, "relaxed_force_constant_N_per_m": 210, "ligand's_intrinsic_charge_e": -0.31}, {"ligand": "Cl", "count": 1, "distances_Å": {"Mo–Cl": 2.205}, "bond_order": 1.07, "relaxed_force_constant_N_per_m": 226, "ligand's_intrinsic_charge_e": -0.17}], "angles_degrees": {"Cl–Mo–Cl": [89, 93, 119, 121, 174]}, "centre's_charge_e": {"intrinsic": 1.2, "Bader": 2.09}, "centre's_intrinsic_spin_population": 0.89, "dipole_moment_D": 0.82, "highest_filled_level_eV": -7.73, "orbital_gap_eV": 2.44, "zero_point_energy_kJ_per_mol": 17.7, "entropy_at_298_K_J_per_mol_K": 401, "strongest_harmonic_infrared_bands_[cm⁻¹,km/mol]": [[151, 13], [180, 4], [396, 198], [429, 148], [452, 115]], "atoms_Å": "Mo 0.000 0.000 0.000; Cl -1.721 0.029 -1.417; Cl -1.262 -1.284 1.418; Cl 0.102 1.559 1.590; Cl 1.571 -1.539 -0.168; Cl 1.106 1.438 -1.401"}}, {"species": "C2H4", "name": "ethylene", "formula": "C2H4", "smiles": "C=C", "spin": "singlet"}], "run_times": ["search over shapes, conformers and spins, with the learned potential OrbMol-v2, 3 runs (6 to 12 atoms): 14 to 67 s each on 4 vCPUs (AMD EPYC).", "PBE0-D3(BJ) relaxations and vibrations, in the DFT code (12 atoms): 699 s on 8 vCPUs (AMD EPYC).", "single points in four functionals, with PBE0's charges and bond orders, in the DFT code (12 atoms): 228 s on 8 vCPUs (AMD EPYC).", "PBE0-D3(BJ) relaxations and vibrations, in the DFT code, 2 runs (6 atoms): 10 to 1,957 s each on 4 vCPUs (AMD EPYC).", "single points in four functionals, with PBE0's charges and bond orders, in the DFT code, 2 runs (6 atoms): 17 to 144 s each on 4 vCPUs (AMD EPYC).", "PBE0 single points without and with spin–orbit coupling, in the DFT code, 3 runs (6 to 12 atoms): 3 to 215 s each on 4 vCPUs (AMD EPYC).", "CCSD(T) in a triple-zeta basis, and MP2 in a quadruple-zeta one, in the DFT code, in which at least one calculation stopped for want of memory (12 atoms): 743 s on 16 vCPUs (AMD EPYC).", "CCSD(T) in a triple-zeta basis, and MP2 in a quadruple-zeta one, in the DFT code (12 atoms): 2,545 s on 32 vCPUs (AMD EPYC).", "CCSD(T) in a triple-zeta basis, and MP2 in a quadruple-zeta one, in the DFT code (6 atoms): 484 s on 16 vCPUs (AMD EPYC).", "CCSD(T) in a triple-zeta basis, and MP2 in a quadruple-zeta one, in the DFT code (6 atoms): 5 s on 4 vCPUs (AMD EPYC).", "PBE0-D3(BJ) single points of the two unrelaxed fragments, in the DFT code (6 atoms): 19 s on 4 vCPUs (AMD EPYC)."]}